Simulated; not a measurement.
{"formula": "Sn6TeSe2S3", "space_group": "C2/m", "property": "optical response and colour of a metal", "method": {"name": "r²SCAN+rVV10", "program": "dft", "known_error": "In our tests on 21 metals, its reflectance near 633 nm missed the measured one by 4 percentage points in the median, but by 19 to 28 in copper, TiN and AuAl₂, and in an earlier test by 38 in VN."}, "notes": ["The spectrum is that of independent particles, without local fields or spin–orbit coupling. The free electrons' damping isn't calculated, but taken as 0.1 eV. The transitions between bands are smeared by 0.1 eV, and their lifetimes, which would smooth peaks and dips, are left out.", "A reflectance is a flat surface's at normal incidence, and the colour is that of its mirror reflection in daylight. They and ε are means over polarisations. The film is free-standing and has that mean ε, and the sunlight is AM1.5G. The sphere is far smaller than the wavelength, and a value for a range is a mean over photon energy."], "caution": "Some of these results are doubtful; see the notes after them.", "values": {"unscreened_plasma_energy_of_free_electrons_eV": null, "polarisation_of_plasmon_and_onset": "none, as they are those of the mean ε", "lowest_plasmon_eV": null, "interband_onset_eV": null, "reflectance_percent": {"450 nm": 51, "550 nm": 54, "633 nm": 54, "650 nm": 53}, "permittivity_at_633_nm": {"ε1": 15, "ε2": 27}, "interband_ε2": {"0.5 eV": 5.0, "0.75 eV": 8.7, "1 eV": 11, "1.25 eV": 14, "1.5 eV": 20, "2 eV": 27, "3 eV": 19, "5 eV": 6.7}, "colour_CIELAB": {"L*": 78, "a*": 0, "b*": 2, "C*": 2}, "sunlight_absorbed_by_an_opaque_piece_percent": 49, "daylight_through_a_10_nm_film_percent": 17, "width_of_hyperbolic_range_eV": 0.0, "absorption_of_a_small_sphere_in_water_um2_per_um3": {"400 to 700 nm": 10, "700 to 1350 nm": 2.3}, "mean_interband_ε2_from_800_to_2500_nm": 12}, "structure": {"cell": {"a": 18.108, "b": 4.148, "c": 8.672, "beta": 99.57}, "sites": [["Sn", "4i", 0.1618, 0, 0.5805], ["Sn", "4i", 0.1778, 0, 0.0723], ["Sn", "4i", 0.5019, 0, 0.2712], ["Te", "2a", 0, 0, 0], ["Se", "4i", 0.3236, 0, 0.7163], ["S", "2c", 0, 0, 0.5], ["S", "4i", 0.3522, 0, 0.228]], "relaxed_in": "r²SCAN+rVV10", "starting_structure": "a calculated one from the Alexandria database"}, "ground_state": {"method": "r²SCAN+rVV10", "program": "dft", "energy_above_hull_meV_per_atom": 65, "magnetic_order": "none"}, "notes_on_the_results": {"notes": ["In this method it is a semimetal, whose few free carriers depend on how the Fermi level is smeared. Their plasma energy comes out about 0.8 eV (1.0 at 46° from a, 0.8 along b and 0.7 at 36° from c), which is too rough to count as a value, and the plasmon gets none either.", "Up to 8 eV, the mean ε₂ of the transitions between bands has a local peak of 27 at 2.0 eV. It is already over 1 at 0.3 eV, the lowest energy that is looked at, so no onset is given.", "At 633 nm, depending on the polarisation, the reflectance runs from 51 to 56%, a contrast of 5 points.", "The absorption of a small sphere of it in water has no strong, clear peak between 0.5 and 5 eV, but rises to 80 μm² per μm³ by 5 eV. The sphere's plasmon needs ε₁ near −3.5 and a small ε₂.", "From 3.03 eV to 3.37 eV, ε₁ is negative for one polarisation and positive for another. But to count as hyperbolic it has to be larger in size than ε₂ in both, and no such range is 0.05 eV wide. Within that stretch it comes nearest at 3.21 eV, where ε is −3.1 + 22i nearly perpendicular to the bc plane and 2.9 + 20i at 9° from c.", "The remaining notes are on the crystal's structure and ground state.", "The ground state's bands, in r²SCAN+rVV10, touch or overlap only slightly, and that functional can close a real gap."]}, "run_times": {"this_property": ["r²SCAN+rVV10 single point with independent-particle optics (12 atoms, 192 k-points, 88 empty bands): 38 min on 16 vCPUs (AMD EPYC)."]}}